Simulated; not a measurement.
{"series": "Mn adatoms on θ-TaN(0001), with different endings", "what_changes": "the surface's ending", "about": "These values are gathered from the members' own records, and the series may have further members that aren't given here. A pair of members is compared in the methods that have both. The methods disagree on it if two put it in opposite orders, each by more than any stated margin, and it's otherwise too close to tell if one is within that margin. Signs are counted likewise. A percentage is null where the mean size is within the margin. Agreement between methods doesn't show that they're right.", "quantities": [{"quantity": "barrier for hopping, in the easiest direction, in eV", "methods_and_checks": ["Plane-wave PAW in the DFT code. Sites and paths were searched on a learned potential that was corrected to each member's first method, and were converged in every semilocal one, while any hybrid's values are single points. A barrier for hopping is the highest saddle on the lowest route that was found from the adatom's lowest site to a copy of it, less that site's energy. On flat faces, mostly of metals, r²SCAN+rVV10's barriers have a median error of 26% against 87 measurements, which misses our mark of 20%. Only 9 of them weren't on metals."], "members": [{"member": "bare θ-TaN(0001), ending in Ta", "note": "Its own record lists a doubt.", "rev-vdW-DF2": 0.041, "r²SCAN+rVV10": 0.124, "RPBE": 0.056}, {"member": "θ-TaN(0001), with a full layer of NH in the places of the next N", "note": "Its own record lists a doubt, and the adatom is only metastable on the surface. The search's lowest site opens no bond of the surface's caps. A separate start, with the atom inside one of the surface's bonds to H, ended with one N–H bond open, 0.23 eV lower in rev-vdW-DF2. So any barriers are those of a metastable adatom, and the barrier to that reaction wasn't calculated. Any adsorption energy in this series is that of the opened structure.", "rev-vdW-DF2": 0.852, "r²SCAN+rVV10": 0.658, "RPBE": 0.698}], "agreement": {"margin": 0.02, "all methods": {"on_each_member's_sign": {"agree": 2, "disagree": 0}, "on_each_pair's_order": {"agree": 1, "disagree": 0}}, "r²SCAN+rVV10 against rev-vdW-DF2": {"on_each_member's_sign": {"agree": 2, "disagree": 0}, "on_each_pair's_order": {"agree": 1, "disagree": 0}, "mean_difference": -0.0555, "mean_absolute_difference_as_percent_of_the_mean_size": 31.0, "mean_absolute_difference_in_changes_between_members_as_percent_of_their_mean_size": 34.2}, "RPBE against rev-vdW-DF2": {"on_each_member's_sign": {"agree": 2, "disagree": 0}, "on_each_pair's_order": {"agree": 1, "disagree": 0}, "mean_difference": -0.0695, "mean_absolute_difference_as_percent_of_the_mean_size": 18.9, "mean_absolute_difference_in_changes_between_members_as_percent_of_their_mean_size": 20.8}}}, {"quantity": "adsorption energy, in eV", "methods_and_checks": ["Plane-wave PAW in the DFT code. Sites and paths were searched on a learned potential that was corrected to each member's first method, and were converged in every semilocal one, while any hybrid's values are single points. An adsorption energy is from the clean slab and the free atom, and is negative where the atom binds. Against 26 measured adsorption energies of metal atoms, nearly all on metals, r²SCAN+rVV10's median error is 26% (0.53 eV; always guessing the measured median gives 15%), and it binds too strongly in 21. That misses our mark of 10%."], "members": [{"member": "bare θ-TaN(0001), ending in Ta", "note": "Its own record lists a doubt.", "rev-vdW-DF2": -3.366, "r²SCAN+rVV10": -3.607, "RPBE": -3.038}, {"member": "θ-TaN(0001), with a full layer of NH in the places of the next N", "note": "Its own record lists a doubt, and the adatom is only metastable on the surface. The search's lowest site opens no bond of the surface's caps. A separate start, with the atom inside one of the surface's bonds to H, ended with one N–H bond open, 0.23 eV lower in rev-vdW-DF2. So any barriers are those of a metastable adatom, and the barrier to that reaction wasn't calculated. Any adsorption energy in this series is that of the opened structure.", "rev-vdW-DF2": -2.699, "r²SCAN+rVV10": -2.728, "RPBE": -2.044}], "agreement": {"margin": 0.02, "all methods": {"on_each_member's_sign": {"agree": 2, "disagree": 0}, "on_each_pair's_order": {"agree": 1, "disagree": 0}}, "r²SCAN+rVV10 against rev-vdW-DF2": {"on_each_member's_sign": {"agree": 2, "disagree": 0}, "on_each_pair's_order": {"agree": 1, "disagree": 0}, "mean_difference": -0.135, "mean_absolute_difference_as_percent_of_the_mean_size": 4.5, "mean_absolute_difference_in_changes_between_members_as_percent_of_their_mean_size": 31.8}, "RPBE against rev-vdW-DF2": {"on_each_member's_sign": {"agree": 2, "disagree": 0}, "on_each_pair's_order": {"agree": 1, "disagree": 0}, "mean_difference": 0.492, "mean_absolute_difference_as_percent_of_the_mean_size": 16.2, "mean_absolute_difference_in_changes_between_members_as_percent_of_their_mean_size": 49.0}}}]}